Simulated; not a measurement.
{"formula": "ZrPd6Au5", "space_group": "Cmmm", "property": "Bader charges", "method": {"name": "r²SCAN, with Bader's analysis of the density", "program": "our DFT code", "known_error": "In our tests on over 100 crystals, our DFT code's and VASP's mean charges of an element differed by 0.01 e in the median, and by about 0.3 e at most, in perchlorates, where our DFT code's match a calculation with all the electrons."}, "notes": ["Sites are numbered by element in the order of the structure's list, and are given only where an element's atoms differ by 0.05 e or more.", "A Bader charge is not an oxidation state: in a salt it's usually smaller, and in an alloy it also counts how the atoms share the space.", "Our own script averages the atoms' charges, and gives any maximum of the density on a bond between two like atoms of a non-metal or metalloid to those atoms.", "Electrons between the atoms, as in an electride, count as an atom's unless the density has a maximum there.", "The values leave out spin–orbit coupling."], "values": {"mean_charges_e": {"Zr": 1.88, "Pd": -0.12, "Au": -0.23}, "charges_of_unlike_sites_e": {"Pd1": -0.21, "Pd2": -0.08, "Au1": -0.12, "Au2": -0.38, "Au3": -0.13}, "mean_basin_volumes_Å3": {"Zr": 12.2, "Pd": 15.8, "Au": 17.9}}, "structure": {"cell": {"a": 4.12, "b": 12.295, "c": 7.747}, "sites": [["Zr", "2a", 0, 0, 0], ["Pd", "4l", 0, 0.5, 0.243], ["Pd", "8n", 0, 0.1648, 0.2477], ["Au", "2d", 0, 0, 0.5], ["Au", "4i", 0, 0.3327, 0], ["Au", "4j", 0, 0.3353, 0.5]], "relaxed_in": "r²SCAN", "starting_structure": "a calculated one from the Alexandria database"}, "ground_state": {"method": "r²SCAN", "program": "our DFT code", "energy_above_hull_meV_per_atom": 0, "magnetic_order": "none"}, "run_times": {"this_property": ["Our DFT code, r²SCAN single point with Bader charges (12 atoms, 432 k-points): 42 s on 4 vCPUs (AMD EPYC)."]}}